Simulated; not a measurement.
{"property": "adsorption energy", "adsorbate": "W(CO)6", "adsorbate_name": "hexacarbonyltungsten", "adsorbate_formula": "C6O6W", "surface": "Mo(110), with half a layer of O in threefold hollows (2×1)", "series": ["Adsorption of compounds of W on Mo(110), with half a layer of O in threefold hollows (2×1), changing the ligands", "Adsorption of W(CO)6 on metals with adsorbed O, changing the metal, with its usual cover of O", "Adsorption of W(CO)6 on the metals, nitrides and oxides that meet in selective deposition, changing the surface"], "definition": "The energy of the slab with one adsorbate, less those of the relaxed clean slab and the free adsorbate, so that a negative one means binding. It has no zero-point, thermal or spin–orbit term.", "method": "Plane-wave PAW DFT, with a dipole correction and Gaussian smearing of 0.2 eV, extrapolated to none. r²SCAN+rVV10 relaxed the slabs at a cutoff of 570 eV with a Γ-centred 3×3 mesh. rev-vdW-DF2 and vdW-DF2 each relaxed the lowest structure and its references again, with no search of its own (so a looser form may be lower in it) and with the slab scaled to its own lattice, at 510 eV (570 for vdW-DF2). The free adsorbate is in a box, at Γ with 0.01 eV of smearing, relaxed from a conformer that the learned potential OrbMol chose. The DFT code's cutoffs are the middle of a smooth edge, and its single points have its search for lower electronic states. The slab's runs have no spin, and that with the adsorbate was tested for a magnetic state.", "slab": "The slab was cut from the bulk crystal, with 4 atomic layers. The lowest 2 are held at the bulk's places. Its cell has 64 Mo and 8 O, and one adsorbate on one side, which is 0.89 per nm².", "search": "The learned potential PET-MAD with D3 and another learned potential proposed poses from 240 starts and 64 further moves. DFT took a few steps in 12 trials, and went on to relax 6. The search was for the whole molecule, and didn't look for its reactions, whose products may lie much lower. Starts were put in contact, so a barrier may lie between the gas and a structure here.", "known_errors": "This sort of face wasn't checked against measurements. On others r²SCAN+rVV10 mostly bound small adsorbates too strongly, with mean errors of 23% for atoms, radicals and CO on bare metals, 31% for other molecules there and 41% on bare conducting compounds. Against the RPA on its own structures, on Cu, Ru, Mo and TiN, r²SCAN+rVV10 bound molecules more strongly by 0.42 eV on average (44%, in 38 cases), and atoms and radicals by 0.45 eV (12%, in 17). rev-vdW-DF2 did so by 21% and 13%. In 70 random cases, two searches that were at least as thorough as this one differed by over 0.05 eV in five (by up to 1.2 eV, or about 50%), and in a sixth only one of them found a minimum with the molecule whole. So a lower structure is missed in a few per cent or more. In 25 cases, 1.3 to 2 times the area moved the energy by 0.02 eV on average (1%), and 0.19 at most. On ten metallic faces two more held layers moved CO's and O's energies by 0.06 eV on average (2%), and by 0.13 at most.", "notes": ["The pattern of O is borrowed from W(110)."], "adsorption_energy_eV": {"r²SCAN+rVV10": -0.92, "rev-vdW-DF2": -0.53, "vdW-DF2": 0.28}, "agreement": "The functionals disagree on the sign, which is negative only in r²SCAN+rVV10 and rev-vdW-DF2. They span 1.20 eV, or 130% of r²SCAN+rVV10's value.", "lower_product_from_another_start": {"about": "So in r²SCAN+rVV10 the whole adsorbate is at best metastable. The barrier to this wasn't calculated and may be high, and other products may lie lower.", "binding": "It is split into C5O5W (bonded to the surface's Mo and O) and CO (bonded to the surface's Mo). Within the adsorbate 1 W–C bond opened.", "energy_from_the_same_zero_eV": {"r²SCAN+rVV10": -1.42, "rev-vdW-DF2": -1.05, "vdW-DF2": -0.49}}, "in_r²SCAN+rVV10": {"geometry": {"about": "A bond here is a distance within 0.4 Å of the sum of two covalent radii, or 0.3 Å with H.", "binding": "1 of its C is bonded to 3 Mo of the surface; 2 of its O are each bonded to 2 Mo of the surface.", "bonds_to_the_surface": {"adsorbate C (which had bonds to 1 O and 1 W) to surface Mo (which had 1 O among its neighbours)": {"ang": [2.04, 2.47], "bond_index_ICOBI": [0.82, 0.17]}, "adsorbate O (which had bonds to 1 C) to surface Mo (which had 1 O among its neighbours)": {"ang": [2.17, 2.36], "bond_index_ICOBI": [0.3, 0.17]}, "adsorbate O (which had bonds to 1 C) to surface Mo (which had 2 O among its neighbours)": {"ang": [2.21, 2.58], "bond_index_ICOBI": [0.28, 0.08]}, "adsorbate C (which had bonds to 1 O and 1 W) to surface Mo (which had 2 O among its neighbours)": {"ang": [2.48], "bond_index_ICOBI": [0.21]}}, "height_of_its_lowest_C_over_the_outermost_O_ang": 0.56, "its_most_changed_bonds_free_and_adsorbed_ang": {"W–C": [[2.048, 2.243], [2.048, 1.965], [2.048, 2.093], [2.048, 2.01]], "C–O": [[1.142, 1.296], [1.142, 1.194], [1.142, 1.136], [1.142, 1.146]]}, "angles_free_and_adsorbed_deg": {"at its bonded C": [[179.9], [123.2]]}, "largest_move_in_the_slab_but_for_H_ang": {"Mo": 0.2}, "shortest_distance_to_its_periodic_images_ang": 5.34}, "parts_of_the_energy_eV": {"straining_the_slab": 0.55, "straining_the_adsorbate": 2.29, "between_its_periodic_images_without_the_slab": -0.01, "joining_the_two_in_those_shapes": -3.75}, "rVV10's_term_within_the_whole_eV": -0.9, "bader_charges_e": {"net_on_the_adsorbate's_atoms": -1.07, "at_its_closest_bonds_before_and_after": {"surface Mo (which had 1 O among its neighbours)": [0.37, 0.66], "adsorbate C (which had bonds to 1 O and 1 W)": [0.9, 0.03], "adsorbate O (which had bonds to 1 C)": [-1.17, -1.17], "surface Mo (which had 2 O among its neighbours)": [0.62, 0.84]}}, "dipole_of_the_free_adsorbate_debye": 0.0, "work_function_clean_and_covered_eV": [5.17, 5.17], "d_band_centre_of_the_clean_site_from_the_fermi_level_eV": {"Mo": -0.37}, "other_relaxed_structures": [{"binding": "No atom of it is within bonding distance of the surface, and it has no ordinary hydrogen bond.", "energy_from_the_same_zero_eV": -0.7}], "structure": {"about": "In Å, from the slab's nearest atom, with z along the outward normal.", "cell_ang": [[10.891, 0.0, 0.0], [-3.63, 10.268, 0.0], [0.0, 0.0, 29.0]], "adsorbate": ["W -0.73 0.10 3.24", "C -1.14 0.87 5.05", "O -1.40 1.30 6.08", "C 0.01 -1.57 4.26", "O 0.43 -2.47 4.82", "C 1.15 0.93 3.48", "O 2.14 1.41 3.79", "C -2.63 -0.66 3.41", "O -3.68 -1.00 3.70", "C -1.44 1.71 2.37", "O -1.94 2.70 1.94", "C -0.28 -1.31 1.55", "O -0.26 -2.60 1.68"], "nearest_atoms_of_the_slab": ["Mo 0.00 0.00 0.00", "Mo 1.02 -2.64 -0.08", "Mo -1.61 -2.64 -0.06", "Mo -0.86 2.58 -0.16", "O 1.63 0.90 0.99", "Mo -3.47 2.47 -0.13", "O -2.19 -4.35 0.96", "O -3.13 -1.75 0.98", "O 0.62 3.42 0.98", "O 2.50 -1.73 1.05", "O -4.02 0.83 0.98", "Mo -2.63 -0.10 -0.17", "O -4.90 3.40 0.97", "Mo -0.75 -5.26 -0.15", "Mo -1.75 5.18 -0.20", "O -0.32 5.96 0.99", "Mo 2.90 -0.12 -0.16"]}}, "as_the_other_functionals_relaxed_it": {"rev-vdW-DF2": {"lattice_longer_by_percent": 0.1, "binding": "1 of its C is bonded to 3 Mo of the surface; 1 of its O is bonded to 2 Mo of the surface; 1 of its O is bonded to 1 Mo of the surface.", "bond_from_its_C_to_Mo_ang": 2.06}, "vdW-DF2": {"lattice_longer_by_percent": 2.7, "binding": "1 of its C is bonded to 1 Mo of the surface; 1 of its O is bonded to 2 Mo of the surface.", "bond_from_its_C_to_Mo_ang": 2.17}}, "orbital_levels_from_the_vacuum_eV": {"about": "An empty level within 1.2 eV of the vacuum is left out.", "r²SCAN+rVV10": {"free_adsorbate": {"highest_filled": -6.6, "lowest_empty": -2.74}}}, "runs_below": "They are those on the slab with its adsorbate, and any that ran out of memory. The references' had like inputs, and are left out with their warnings. The first steps were stopped after six on purpose, which the DFT code can call a failure.", "run_times": ["relaxations with a learned potential, and not DFT (85 atoms): 53 s on one shared H100.", "search for poses with the learned potential PET-MAD-S 1.6.0 and D3 (85 atoms): 915 s on 16 vCPUs (AMD EPYC).", "r²SCAN+rVV10 first steps from several poses in the DFT code, 4 runs (85 atoms): 814 to 2,674 s each on 8 vCPUs (AMD EPYC, Intel Xeon).", "r²SCAN+rVV10 relaxation, 6 runs (85 atoms): 193 to 1,321 s each on 8 vCPUs (AMD EPYC).", "r²SCAN+rVV10 single point, 3 runs (85 atoms): 198 to 1,368 s each on 16 vCPUs (AMD EPYC, Intel Xeon).", "run in the DFT code that needed more memory, 3 runs: 113 to 414 s each on 8 vCPUs (AMD EPYC, Intel Xeon).", "rev-vdW-DF2 relaxation, 2 runs (85 atoms): 707 to 1,060 s each on 8 vCPUs (AMD EPYC).", "rev-vdW-DF2 single point, 2 runs (85 atoms): 76 to 112 s each on 16 vCPUs (AMD EPYC, Intel Xeon).", "vdW-DF2 relaxation, 2 runs (85 atoms): 810 s each on 16 vCPUs (AMD EPYC).", "vdW-DF2 single point, 2 runs (85 atoms): 117 to 215 s each on 16 vCPUs (AMD EPYC, Intel Xeon)."]}